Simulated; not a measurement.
{"formula": "Ti5SiB2", "space_group": "I4/mcm", "property": "orbital make-up of the electronic states", "method": {"name": "r²SCAN, with Löwdin's projections of the states", "program": "our DFT code", "known_error": "In our tests on 61 crystals, our DFT code and VASP agreed within 0.05 eV on a centre and 1 point on a share nine times in ten, but another choice of orbitals often changes a share by 10 to 60% of itself, and typically moves a centre by 0.1 eV, or by 0.3 for an early metal's d and 0.7 for a metal's p."}, "notes": ["Our DFT code projects the states on free atoms' orbitals, made orthogonal by Löwdin's method, and our own script averages over energy, so counts and shares are approximate.", "A shell's centre is the mean energy of the middle 80% of its filled states, over all its element's atoms, and its marks are the means around their 10% and 90% points. Its count includes its share of the bonds, so a formally empty shell has one too.", "Energies are from the Fermi level, and states are counted down to −17 eV. A shell may have gaps between its marks, so its centre is a mean and needn't be a level. Weight in a distant band can pull a mark far out, and the centre too.", "Densities of states are of both spins, and are converged to about 5%, except beside narrow peaks and in dips. Those at the Fermi level are averaged over about 0.1 eV, so beside a steep edge they take in its tail.", "The rest of the states lies in shells that aren't named, such as most elements' outer s, or in no orbital, as between the atoms. Most metals' empty p shells aren't projected on, so their neighbours' counts and shares take in part of that weight.", "The remaining notes are on the crystal's structure and ground state.", "r²SCAN can give a metal moments that are too large, or that the real one lacks, and can choose the wrong order."], "structure": {"cell": {"a": 6.122, "c": 11.467}, "sites": [["Ti", "4c", 0, 0, 0], ["Ti", "16l", 0.1723, 0.6723, 0.1358], ["Si", "4a", 0, 0, 0.25], ["B", "8h", 0.3917, 0.8917, 0]], "relaxed_in": "r²SCAN", "starting_structure": "a calculated one from the Open Quantum Materials Database"}, "values": {"filled_shells": {"Ti 3d": {"electrons_per_atom": 2.9, "centre_eV": -1.71, "lower_mark_eV": -4.8, "upper_mark_eV": -0.3}, "Si 3p": {"electrons_per_atom": 3.3, "centre_eV": -2.99, "lower_mark_eV": -4.6, "upper_mark_eV": -1.7}, "B 2p": {"electrons_per_atom": 2.8, "centre_eV": -2.87, "lower_mark_eV": -6.0, "upper_mark_eV": -1.3}}, "states_at_the_fermi_level_per_eV_per_atom": 0.67, "mean_states_per_eV_per_atom_in_ranges_from_the_fermi_level": {"−1.5 to 0 eV": 0.74, "−0.3 to 0 eV": 0.61, "0 to 0.3 eV": 0.88, "0 to 1.5 eV": 0.65}, "shares_at_the_fermi_level_percent": {"Ti 3d": 88, "B 2p": 4, "Si 3p": 1, "the rest": 7}, "states_at_the_fermi_level_per_eV_per_atom_of_its_element": {"Ti 3d": 0.94, "Si 3p": 0.066, "B 2p": 0.11}}, "ground_state": {"method": "r²SCAN", "program": "our DFT code", "energy_above_hull_meV_per_atom": 45, "magnetic_order": "ferromagnetic"}, "notes_on_the_results": {"notes": ["Within 1.5 eV of the Fermi level the density of states, per eV and atom and averaged over about 0.1 eV, is highest (0.99) at +0.25 eV. Within 1.5 eV of the Fermi level it is lowest (0.50) at +1.30 eV."]}, "run_times": {"this_property": ["Our DFT code, r²SCAN single point with density of states (16 atoms, 7×7×7 k-mesh, 12×12×12 k-mesh for the density of states, spin-polarised): 52 s on 16 vCPUs (AMD EPYC)."]}}